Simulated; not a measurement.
{"formula": "Sn4SBr6", "space_group": "C2/m", "property": "relaxed structure and formation energy", "method": {"name": "r²SCAN+rVV10", "program": "our DFT code", "known_error": "On layered crystals in our tests, it missed measured formation enthalpies by 0.08 eV per atom and volumes by 1.9% on average. Its competing phases and elements may have used any of our builds. Put on one zero, their energies agreed within 0.13 meV per atom in nine of ten, but about one magnetic run in fifty ended in another state."}, "notes": ["A learned potential took the relaxation's first steps, and DFT finished it. No distortion of lower symmetry was looked for, except any that an order of spins or orbitals brings, so the crystal may be unstable against one.", "The values with spin–orbit coupling rest on a further run, with no atom moved. All the others leave it out. In our tests on six compounds, our DFT code and VASP differed by 0.01 eV per atom on average in the coupling's effect on the formation energy.", "The hull is built from a list of measured and predicted phases of these elements, in the same method. Most of those were relaxed by a learned potential and then loosely by DFT, which in a few left the potential's cell as it was.", "A label such as Sn1 counts that element's sites, in the structure's order.", "Our list of phases has no other structure of this formula, so none was compared.", "The gap of a halide in r²SCAN+rVV10 is typically 25 to 35% too narrow, by our tests."], "values": {"formation_energy_eV_per_atom": -0.763, "energy_above_hull_meV_per_atom": 12, "cohesive_energy_eV_per_atom": 3.11, "band_gap_eV": 1.54, "gap_is_direct": false, "least_direct_gap_eV": 1.61, "density_g_per_cm3": 4.92, "volume_Å3_per_atom": 30.26, "magnetic_order": "none", "formation_energy_with_spin_orbit_eV_per_atom": -0.751, "band_gap_with_spin_orbit_eV": 1.51, "least_direct_gap_with_spin_orbit_eV": 1.55, "dimensions_of_bonding": 2, "is_polar": false, "nearest_neighbours_Å": {"Sn–S": 2.63, "Sn–Br": 2.81}, "neighbours": {"Sn1": "6 Br at 2.95 to 2.99 Å [SnBr₆ octahedron]", "Sn2": "3 S (1 at 2.63 and 2 at 2.68 Å), 5 Br (2 at 3.50, 1 at 3.61 and 2 at 3.63 Å) and 1 Sn at 3.54 Å", "Sn3": "1 S at 2.65 Å and 6 Br (2 at 3.00, 2 at 3.04 and 2 at 3.51 Å) [1 more Br at 4.02 Å]", "Sn4": "7 Br (5 at 2.81 to 3.04 and 2 at 3.48 Å) [1 more Br at 4.02 Å]", "S": "4 Sn (1 at 2.63, 1 at 2.65 and 2 at 2.68 Å)", "Br1 and Br2": "3 Sn at 2.96 to 3.00 Å", "Br3 and Br5": "4 Sn (2 at 2.95 to 2.97 and 2 at 3.48 to 3.51 Å, the nearest two 91 to 92° apart)", "Br4": "3 Sn (1 at 2.81 and 2 at 3.04 Å)", "Br6": "6 Sn (2 at 3.04, 2 at 3.50 and 2 at 3.63 Å, the nearest two 88° apart)"}, "lowest_mixture_of_other_formulas": [{"formula": "SnBr2", "space_group": "Pnma", "share_of_atoms": 0.818, "formation_energy_eV_per_atom": -0.832, "structure_is_from": "the Materials Project"}, {"formula": "SnS", "space_group": "Pnma", "share_of_atoms": 0.182, "formation_energy_eV_per_atom": -0.522, "structure_is_from": "the Materials Project"}], "energy_above_that_mixture_meV_per_atom": 12}, "structure": {"cell": {"a": 13.373, "b": 4.22, "c": 23.667, "beta": 94.47}, "sites": [["Sn", "4i", 0.0447, 0, 0.2107], ["Sn", "4i", 0.124, 0, 0.4785], ["Sn", "4i", 0.1942, 0, 0.6563], ["Sn", "4i", 0.2865, 0, 0.0835], ["S", "4i", 0.2741, 0, 0.5571], ["Br", "4i", 0.0579, 0, 0.9059], ["Br", "4i", 0.1471, 0, 0.3276], ["Br", "4i", 0.3116, 0, 0.8177], ["Br", "4i", 0.3503, 0, 0.9733], ["Br", "4i", 0.4078, 0, 0.2446], ["Br", "4i", 0.4296, 0, 0.4101]], "relaxed_in": "r²SCAN+rVV10", "before_relaxation": {"source": "a guess, made by putting other elements into another crystal's structure, and relaxing or resizing it with learned potentials", "space_group": "C2/m", "cell": {"a": 13.743, "b": 4.218, "c": 24.196, "beta": 94.84}, "sites": [["Sn", "4i", 0.0386, 0, 0.2137], ["Sn", "4i", 0.126, 0, 0.479], ["Sn", "4i", 0.1958, 0, 0.6522], ["Sn", "4i", 0.2765, 0, 0.0827], ["S", "4i", 0.2742, 0, 0.5557], ["Br", "4i", 0.0715, 0, 0.8982], ["Br", "4i", 0.1512, 0, 0.3279], ["Br", "4i", 0.3272, 0, 0.822], ["Br", "4i", 0.3514, 0, 0.978], ["Br", "4i", 0.4065, 0, 0.2487], ["Br", "4i", 0.4265, 0, 0.4123]]}}, "notes_on_the_results": {"notes": ["Through its 0 to 3 S and 5 to 7 Br, each Sn shares faces with 0 to 4 Sn, edges with 3 to 7 Sn, and corners with 4 to 9 Sn.", "The strongest bonds, judged by their lengths, form layers, and the shortest contact between those is Sn–Br at 3.48 Å.", "The formation energy is relative to grey Sn, orthorhombic S₈ and solid Br₂.", "No moments survive from a start with parallel spins.", "The band gap is indirect, from a point near k = (0, 0.2, 0) to the zone-boundary point k = (1, 0, 0). The least direct gap lies at the zone-boundary point k = (1, 0, 0). Here k is in the reciprocal axes of the conventional cell."]}, "run_times": {"relaxation_and_ground_state": ["The learned potential PET-MAD, first guess at the structure, which DFT may not use (22 atoms): 9 s on 4 vCPUs (AMD EPYC).", "Our DFT code, r²SCAN+rVV10 single point (22 atoms, 20 k-points, spin-polarised): 18 s on 16 vCPUs (Intel Xeon).", "Our DFT code, r²SCAN+rVV10 single point (22 atoms, 15 k-points): 18 s on 4 vCPUs (Intel Xeon).", "Our DFT code, r²SCAN+rVV10 relaxation, 2 runs (22 atoms): 37 s (20 k-points, 10 steps) and 39 s (80 k-points, 2 steps) on 16 vCPUs (Intel Xeon).", "Our DFT code, r²SCAN+rVV10 single point with band energies, 3 runs (22 atoms, 20 k-points): from 11 s (bands at 11 k-points) to 39 s (bands at 43 k-points) on 16 vCPUs (Intel Xeon), summing to 69 s.", "Our DFT code, r²SCAN+rVV10+SOC single point with band energies (22 atoms, 15 k-points, bands at 10 k-points): 26 s on 16 vCPUs (Intel Xeon).", "Together these used 52 vCPU-minutes."]}}